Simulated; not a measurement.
{"formula": "CsHgPdF5", "space_group": "Imma", "property": "band gap", "method": {"name": "HSE06, without phonons or spin–orbit coupling, but for the values that name the coupling", "program": "dft", "known_error": "We have no test on such crystals, and in our tests on nine compounds of Pd, Pt or Ir without moments, none an oxide, fluoride or chloride, HSE06 missed the measured gap by 0.3 eV on average, either way."}, "notes": ["If this gap lies between the filled and the empty d levels of Pd, excitations within that shell can absorb light far below it.", "The change that spin–orbit coupling makes to the gap is from HSE06 made self-consistent with it."], "structure": {"cell": {"a": 6.825, "b": 8.027, "c": 10.769}, "sites": [["Cs", "4e", 0, 0.25, 0.6047], ["Hg", "4a", 0, 0, 0], ["Pd", "4c", 0.25, 0.25, 0.25], ["F", "4e", 0, 0.25, 0.9053], ["F", "16j", 0.2312, 0.0767, 0.3791]], "relaxed_in": "r²SCAN", "starting_structure": "a calculated one from the Open Quantum Materials Database"}, "values": {"band_gap_eV": 2.66, "gap_type": "direct", "valence_top_at": "Γ", "conduction_bottom_at": "Γ", "least_direct_gap_eV": 2.66, "band_gap_with_spin_orbit_eV": 2.64, "least_direct_gap_with_spin_orbit_eV": 2.64}, "ground_state": {"method": "r²SCAN", "program": "dft", "energy_above_hull_meV_per_atom": 19, "band_gap_eV": 1.24, "band_gap_with_spin_orbit_eV": 1.22, "magnetic_order": "none"}, "run_times": {"this_property": ["HSE06 single point with band energies (16 atoms, 4×4×4 k-mesh, bands at 2 k-points): 14 s on 16 vCPUs (AMD EPYC).", "HSE06 single point (16 atoms, 16 k-points): 14 s on 16 vCPUs (Intel Xeon).", "HSE06+SOC single point (16 atoms, 16 k-points): 71 s on 16 vCPUs (Intel Xeon).", "Together these used 26 vCPU-minutes."]}}